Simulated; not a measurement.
{"formula": "CaY2Au4Al", "space_group": "R-3m", "property": "Bader charges", "method": {"name": "r²SCAN, with Bader's analysis of the density", "program": "our DFT code", "known_error": "In our tests on over 100 crystals, our DFT code's and VASP's mean charges of an element differed by 0.01 e in the median, and by about 0.3 e at most, in perchlorates, where our DFT code's match a calculation with all the electrons."}, "notes": ["Sites are numbered by element in the order of the structure's list, and are given only where an element's atoms differ by 0.05 e or more.", "A Bader charge is not an oxidation state: in a salt it's usually smaller, and in an alloy it also counts how the atoms share the space.", "Our own script averages the atoms' charges, and gives any maximum of the density on a bond between two like atoms of a non-metal or metalloid to those atoms.", "Electrons between the atoms, as in an electride, count as an atom's unless the density has a maximum there.", "The values leave out spin–orbit coupling."], "values": {"mean_charges_e": {"Ca": 1.39, "Y": 1.76, "Au": -1.48, "Al": 1.04}, "charges_of_unlike_sites_e": {"Au1": -1.39, "Au2": -1.58}, "mean_basin_volumes_Å3": {"Ca": 13.2, "Y": 14.9, "Au": 28.8, "Al": 12.9}}, "structure": {"cell": {"a": 4.925, "c": 24.443}, "sites": [["Ca", "3a", 0, 0, 0], ["Y", "6c", 0, 0, 0.2453], ["Au", "6c", 0, 0, 0.1241], ["Au", "6c", 0, 0, 0.3881], ["Al", "3b", 0, 0, 0.5]], "relaxed_in": "r²SCAN", "starting_structure": "a calculated one from the Alexandria database"}, "ground_state": {"method": "r²SCAN", "program": "our DFT code", "energy_above_hull_meV_per_atom": 92, "magnetic_order": "none"}, "run_times": {"this_property": ["Our DFT code, r²SCAN single point with Bader charges (8 atoms, 500 k-points): 25 s on 4 vCPUs (Intel Xeon)."]}}